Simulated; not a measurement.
{"formula": "CaNi2(P2O7)2", "space_group": "P1", "property": "altermagnetism and spin splitting", "method": {"name": "r²SCAN+U (U = 2.4 eV on Ni)", "program": "dft", "known_error": "Its classing of a given order agreed with a second analysis for all 137 antiferromagnets in our tests, so it is as sure as the calculated order and structure."}, "notes": ["The remaining notes are on the crystal's structure and ground state.", "In our tests on oxides, the gap in r²SCAN with a U missed measured ones by 0.5 eV on average, and was about as often too wide as too narrow.", "r²SCAN+U can choose the wrong magnetic order, or give one to a crystal that really has none."], "values": {"is_altermagnet": false, "largest_spin_moment_within_a_sphere_μB": 1.8}, "structure": {"cell": {"a": 6.425, "b": 6.437, "c": 6.544, "alpha": 67.09, "beta": 84.11, "gamma": 88.51}, "sites": [["Ca", "1a", -0.0119, -0.0012, -0.0087], ["Ni", "1a", 0.452, 0.971, 0.6439], ["Ni", "1a", 0.7405, 0.5503, 0.8487], ["P", "1a", 0.2318, 0.5103, 0.9634], ["P", "1a", 0.474, 0.0913, 0.1132], ["P", "1a", 0.7164, 0.4312, 0.3804], ["P", "1a", 0.9575, 0.0028, 0.5176], ["O", "1a", 0.002, 0.8919, 0.3572], ["O", "1a", 0.0542, 0.4479, 0.8618], ["O", "1a", 0.1385, 0.0213, 0.6416], ["O", "1a", 0.1497, 0.6483, 0.097], ["O", "1a", 0.3148, 0.2811, 0.1354], ["O", "1a", 0.3778, 0.0001, 0.9594], ["O", "1a", 0.4234, 0.6307, 0.8067], ["O", "1a", 0.49, 0.93, 0.3478], ["O", "1a", 0.511, 0.3007, 0.4856], ["O", "1a", 0.681, 0.2121, 0.9964], ["O", "1a", 0.7174, 0.6003, 0.1445], ["O", "1a", 0.7603, 0.5254, 0.5518], ["O", "1a", 0.7707, 0.9002, 0.6986], ["O", "1a", 0.8928, 0.2568, 0.372]], "relaxed_in": "r²SCAN+U (U = 2.4 eV on Ni)", "starting_structure": "a calculated one from the Alexandria database"}, "ground_state": {"method": "r²SCAN+U", "program": "dft", "energy_above_hull_meV_per_atom": 109, "magnetic_order": "antiferromagnetic"}, "notes_on_the_results": {"notes": ["In the calculated order, spins are parallel out to 4.89 Å, and opposed in all of the Ni1–Ni2 pairs at 5.16 Å and in all at 5.26 Å. An element's sites are numbered as they come in the structure. The real crystal's pattern can be another.", "It isn't an altermagnet, since a translation takes one spin's atoms to the other's, which makes the two spins' bands the same at every k-point. None of the orders that were searched is one."]}}